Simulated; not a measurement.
{"formula": "CaP4", "space_group": "P2_1/c", "property": "band gap under pressure", "method": {"name": "r²SCAN, from cells of slightly less and more volume with the shape and atoms relaxed, at 0 K", "program": "dft", "known_error": "In our tests of r²SCAN on nine mostly stiff crystals without moments, the gap's dE/d ln V was on average 1.0 eV from the measured one and its dE/dP 7 meV per GPa, though a soft crystal's error per GPa can be many times that."}, "structure": {"cell": {"a": 5.722, "b": 5.239, "c": 7.814, "beta": 98.23}, "sites": [["Ca", "2a", 0, 0, 0], ["P", "4e", 0.2876, 0.2052, 0.7595], ["P", "4e", 0.4043, 0.5961, 0.1016]], "relaxed_in": "r²SCAN", "starting_structure": "a calculated one from the Alexandria database"}, "values": {"gap_slope_with_pressure_meV_per_GPa": -43.4, "gap_slope_with_log_volume_eV": 2.25, "least_direct_gap_slope_with_log_volume_eV": 1.3, "hydrostatic_bulk_modulus_GPa": 51.8}, "ground_state": {"method": "r²SCAN", "program": "dft", "energy_above_hull_meV_per_atom": 12, "band_gap_eV": 0.59, "magnetic_order": "none"}, "notes_on_the_results": {"notes": ["With 2% less and more volume (steps of 0.02 in ln V), and the shape and atoms relaxed, the pressure changes by +1.08 and −0.99 GPa, which is a bulk modulus of 51.8 GPa. Each 1% of volume changes a by 0.32%, b by 0.41% and c by 0.24%, and the angles too.", "The r²SCAN gap changes by −47 meV when squeezed and by +43 meV when stretched, so dE/d ln V is 2.25 eV and dE/dP is −43.4 meV per GPa.", "The least direct gap changes by −28 meV when squeezed and by +24 meV when stretched, so its dE/d ln V is 1.30 eV and its dE/dP is −25.0 meV per GPa.", "The remaining notes are on the crystal's structure and ground state.", "At its size, the gap in r²SCAN is typically 20 to 40% too narrow, by our tests, and can be under half the real one."]}, "run_times": {"this_property": ["r²SCAN relaxation in a fixed cell, 7 runs (10 atoms, 168 k-points): from 8 s (3 steps) to 15 s (4 steps) on 16 vCPUs (AMD EPYC), summing to 80 s.", "r²SCAN single point with band energies, 3 runs (10 atoms, 96 k-points): from 14 s to 16 s (both of those: bands at 46 k-points) on 4 vCPUs (AMD EPYC), summing to 45 s.", "Together these used 24 vCPU-minutes."]}}